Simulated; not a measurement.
{"formula": "Ba8Al10O5(BO3)12", "space_group": "P-1", "property": "point defect", "of": {"defect": "Ba vacancy", "site": ["Ba", "2i", 0.2764, 0.448, 0.8558]}, "method": {"name": "r²SCAN supercell at one k-point, searched from several starting structures in PBEsol, corrected for its size, and set against HSE06's band edges", "program": "VASP 6.6.1, with our DFT code for the band edges and the permittivity, and pydefect 0.10.1 for the correction"}, "notes": ["Only the nearest neighbours are listed, so longer bonds may be left out.", "The remaining notes are on the crystal's structure and ground state.", "The gap in r²SCAN is typically 20 to 30% too narrow, by our tests."], "caution": "Some of these results are doubtful; see the notes after them.", "structure": {"cell": {"a": 9.255, "b": 9.823, "c": 11.109, "alpha": 76.17, "beta": 73.37, "gamma": 78.04}, "sites": [["Ba", "2i", 0.2764, 0.448, 0.8558], ["Ba", "2i", 0.2891, 0.5565, 0.443], ["Ba", "2i", 0.2897, 0.072, 0.4465], ["Ba", "2i", 0.3041, 0.9251, 0.8476], ["Al", "2i", 0.0481, 0.1605, 0.0073], ["Al", "2i", 0.0797, 0.292, 0.7068], ["Al", "2i", 0.0839, 0.7888, 0.7035], ["Al", "2i", 0.3696, 0.863, 0.2045], ["Al", "2i", 0.3973, 0.3659, 0.1866], ["B", "2i", 0.0605, 0.9243, 0.3369], ["B", "2i", 0.0685, 0.426, 0.3344], ["B", "2i", 0.3195, 0.151, 0.0915], ["B", "2i", 0.3823, 0.6585, 0.0601], ["B", "2i", 0.401, 0.2154, 0.6562], ["B", "2i", 0.4035, 0.7153, 0.645], ["O", "1a", 0, 0, 0], ["O", "2i", 0.0344, 0.562, 0.3595], ["O", "2i", 0.0372, 0.0622, 0.3529], ["O", "2i", 0.053, 0.6355, 0.6663], ["O", "2i", 0.0594, 0.1353, 0.6659], ["O", "2i", 0.0593, 0.2857, 0.8665], ["O", "2i", 0.0746, 0.7686, 0.8643], ["O", "2i", 0.2041, 0.8472, 0.3304], ["O", "2i", 0.214, 0.3568, 0.3209], ["O", "2i", 0.2408, 0.1173, 0.0185], ["O", "2i", 0.2741, 0.3138, 0.6346], ["O", "2i", 0.2756, 0.8153, 0.6274], ["O", "2i", 0.3243, 0.2898, 0.0887], ["O", "2i", 0.3624, 0.7981, 0.0747], ["O", "2i", 0.3814, 0.554, 0.1672], ["O", "2i", 0.3953, 0.0429, 0.1674], ["O", "2i", 0.4039, 0.6351, 0.939], ["O", "2i", 0.4217, 0.5838, 0.6215], ["O", "2i", 0.4371, 0.0916, 0.6162], ["O", "2i", 0.4831, 0.2482, 0.7308], ["O", "2i", 0.4957, 0.2475, 0.3013]], "relaxed_in": "r²SCAN", "starting_structure": "a calculated one from the Materials Project"}, "values": {"stable_charges": null, "transition_levels": null, "formation_energy_with_fermi_level_at_valence_band_top_eV": null, "formation_energy_with_fermi_level_in_mid_gap_eV": null}, "ground_state": {"method": "r²SCAN", "program": "our DFT code", "energy_above_hull_meV_per_atom": 0, "magnetic_order": "none"}, "notes_on_the_results": {"notes": ["Charges from +2 to −2 were calculated, in a supercell of 71 atoms whose images lie 9.3 Å apart. There, at one mean-value k-point, away from Γ, VASP relaxed 46 defect structures with PBEsol, and then, with r²SCAN, the best at each charge that the defect held. A relaxation stops, often at its first step in the second functional, once it is predicted to gain under 4 meV more in the first or 8 meV in the second, and that gain is counted. One that runs out of steps may have up to 50 meV left. The size correction (after Kumagai and Oba) uses a static permittivity of 7.8 to 8.7 by axis. Of three sites it is on the one that is lowest at a charge of −2, by 0.11 and 0.69 eV in PBEsol. Its other charges were started only there, and on another site its levels may differ. Of the four sites that Ba has, only three were calculated.", "The band edges are HSE06's, by our DFT code, 6.2 eV apart. Aligned by the mean electrostatic potential, HSE06's valence-band top lies 0.87 eV below r²SCAN's, and its conduction-band bottom 0.28 eV above r²SCAN's, whose gap is 5.10 eV with the supercell's settings. Unless it is said below, a deep level stays put while those edges move, so its depth changes by that edge's shift.", "The defect's levels aren't settled, since at a charge of +2 the whole cell rearranged. Started from the same rearrangement, the perfect supercell gains nothing that matters in PBEsol, so the rearrangement is the defect's own, and reaches too far for this cell.", "The study goes on without counting those runs of the defect, so none of the numbers below is settled. As the Fermi level rises through the gap, the defect's charge goes from +2 to 0, then −1, then −2. (+2/0) isn't settled: at a charge of +1, its electron might trap itself in so polar a crystal, and no distortion that would trap it was calculated. Whatever that state's energy, the charges +2 and 0 cross 0.27 eV above the valence-band top and 5.97 eV below the conduction-band bottom. The charge of 0 may not be stable at all, since the state at a charge of +1 may lie lower. (0/−1) isn't settled: it comes out 0.80 eV above the valence-band top and 5.45 eV below the conduction-band bottom, but would move towards the trapped hole's level by as much as that one is too deep. The crossing (0/−2) doesn't depend on that, and lies 1.51 eV above the valence-band top. (−1/−2) lies 2.22 eV above the valence-band top and 4.02 eV below the conduction-band bottom: its hole traps itself on a single O (one with 1 B and 2 Ba neighbours). That comes from the closed shell's own orbital, counted from the band edge, which avoids the self-interaction that spreads such a carrier. This level moves with that edge, so HSE06's shift is no part of its depth.", "At a charge of −2, its 8 nearest O (at first 2.73 to 3.32 Å away) move by 0.1 to 0.6 Å outwards, and its nearest B (at first 3.24 Å away) moves about 0.1 Å outwards. At a charge of 0, one O atom nearby moves 1.9 Å towards the site, and then has 1 B at 1.35 Å and 1 Al at 1.77 Å, while one other O atom moves 1.8 Å, and two O have formed a bond of 1.47 Å. At a charge of +2, one O atom nearby moves 2.0 Å towards the site, and then has 1 B at 1.35 Å and 1 Al at 1.75 Å, while one other O atom moves 1.9 Å, and 4 atoms have between them formed 2 O–O bonds of 1.46 to 1.53 Å. At a charge of −1 the defect has the trapped hole. 70% of its orbital is on one O, with 17% on another O nearby. The first O's bond to B, of 1.33 Å, lengthens by 0.03 Å, and its 2 bonds to Ba, of 2.57 to 2.60 Å, lengthen by 0.17 Å. The O moves 0.23 Å out of the plane of those three.", "Formation energy, not settled: 1.04 eV with the Fermi level in mid-gap (3.72 eV at the valence-band top and −5.21 eV at the conduction-band bottom), under the conditions of growth that favour the defect most, with a chemical potential, counted from the element at 0 K, of −5.72 eV for Ba, in equilibrium with O₂ gas at 1000 K and 1 bar, solid Ba₆Al₄(B₆O₁₃)(B₆O₁₄)(BO₃)₂ and solid Ba₇Al₆₄O₁₀₃ from the Materials Project. Under the conditions that favour it least, it costs 3.66 eV more. Where the energy is below zero, the defect would form until it had moved the Fermi level.", "At a charge of −1 the defect can capture an electron from the conduction-band bottom, which frees 4.02 eV. Its luminescence isn't settled, since its levels aren't, so these numbers are only for information. The atoms then move, by 3.1 amu^½ Å in mass-weighted distance, and give 1.22 eV to phonons, so the emission peaks at 2.81 eV. Of that relaxation, 0.43 eV is the correction for the cell's size, mostly for the ions' polarisation beyond it. The motion and its forces are only those within the cell. By the forces that set off that motion, the phonons' mean energy is 90 meV, and so the Huang–Rhys factor is 13. That makes the band 0.78 eV wide at half its height in the cold, and 0.80 eV at 300 K. The two states' parabolas cross 1.6 eV up, which is the classical barrier to capture without light. Any error in HSE06's gap passes into these energies.", "At a charge of +2 at least one starting structure didn't settle, or rearranged the whole cell, and is left out. At a charge of 0 or above, the vacancy's holes can bond the anions around it in many ways. So further starting structures brought those anions together, or moved one towards the empty site. The most promising new structures, if any, were also relaxed in r²SCAN, and count where it finds them clearly lower. A still lower one isn't ruled out.", "These further numbers aren't settled. Another state at a charge of +2 isn't counted, since the whole cell rearranged. A state at a charge of +1 isn't counted, since this method can't put a further, loosely held hole on the same footing as the trapped first one. If they are counted, then by r²SCAN's own states, at +2, +1, 0, −1 and −2, without the trapped one, (+2/0) lies 1.12 eV above the valence-band top, and the metastable (+2/+1) lies 2.28 eV above the valence-band top. A carrier in a wide orbital is counted from its band edge there, and moves with it from r²SCAN to HSE06. The energy of so spread a hole depends on the cell. At its one k-point, the perfect crystal's highest filled level lies 0.01 eV below the valence-band top."], "on_the_method": {"known_error": "This sort of defect wasn't checked systematically, but donors' levels deeper than 0.1 eV were 0.4 eV from measured ones on average, and anion vacancies' 0.6 eV; formation energies were 0.5 eV off for Schottky and Frenkel pairs, nearly all in halides, and a like calculation of neutral oxygen vacancies was 0.8 eV off."}}, "run_times": {"this_property": ["Our DFT code, r²SCAN single point (71 atoms, 12 k-points): 17 s on 16 vCPUs (AMD EPYC).", "Our DFT code, HSE06 single point with band energies (71 atoms, 6 k-points, bands at 3 k-points): 6.1 min on 32 vCPUs (AMD EPYC).", "Our DFT code, r²SCAN single point with band energies (71 atoms, 36 k-points, bands at 4 k-points): 32 s on 16 vCPUs (AMD EPYC).", "Our DFT code, r²SCAN DFPT Γ-point phonons, permittivity and Born charges with their ground state (71 atoms, 12 k-points, further k-points of its own for the field's response): 5.9 min on 16 vCPUs (AMD EPYC).", "pydefect, finite-size charge corrections, 42 runs: 2 to 6 s each on 4 vCPUs, summing to 99 s.", "Its runs, timed or not, include those on the perfect crystal, and any on an element, but not those behind its hull of competing phases."]}}